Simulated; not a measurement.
{"formula": "YRu4Sb12", "space_group": "Im-3", "property": "Mössbauer parameters", "of": {"nucleus": "121Sb"}, "method": {"name": "r²SCAN", "program": "dft", "known_error": "In our tests its isomer shifts missed 16 measured ones by 0.5 mm/s on average, and its quadrupole couplings missed 83 measured ones of various elements, three of them Sb's, by 10% in the median."}, "notes": ["The parameters are for atoms at rest. Velocities are for the γ ray of 37.13 keV. The coupling is eQVzz, for the ground level's tabulated quadrupole moment Q of −543 mb (Stone, IAEA, INDC(NDS)-0833, 2021).", "The isomer shift is against InSb, from the density at the nucleus by a straight line that is fitted to the measured shifts of 16 sites. In our tests that line put InSb itself at +0.47 mm/s, and not at zero. How well it ranks similar crystals hasn't been tested.", "Spin–orbit coupling is left out, which can move the gradients at and beside Sb. In our tests it moved some heavy elements' by next to nothing, and Bi's in Bi₂Se₃ by over half."], "values": {"sites": {"Sb": {"isomer_shift_mm_per_s": -0.32, "quadrupole_coupling_mm_per_s": 8.46, "Vzz_1e21_V_per_m2": -19.3, "asymmetry": 0.44, "Vzz_axis": "along ⟨100⟩"}}}, "structure": {"cell": {"a": 9.321}, "sites": [["Y", "2a", 0, 0, 0], ["Ru", "8c", 0.25, 0.25, 0.25], ["Sb", "24g", 0, 0.1569, 0.3395]], "relaxed_in": "r²SCAN", "starting_structure": "a calculated one from the Alexandria database"}, "ground_state": {"method": "r²SCAN", "program": "dft", "energy_above_hull_meV_per_atom": 38, "magnetic_order": "none"}, "notes_on_the_results": {"notes": ["By Löwdin's projections, Sb's valence shell holds 1.65 s and 3.26 p electrons, of which the p orbital along the axis of Vzz holds 1.17 electrons, and the two across it 1.04 each on average. These counts move charge from anions to cations, so they compare only between sites with like neighbours, and to about 0.03 electron. In our tests an imbalance of under 0.2 electron followed the gradient poorly. In a few test crystals an s electron was worth about −19 mm/s of shift, and a p electron +1."]}, "run_times": {"this_property": ["r²SCAN single point with electric field gradients (17 atoms, 8×8×8 k-mesh): 19 s on 16 vCPUs (AMD EPYC).", "r²SCAN single point with electric field gradients (17 atoms, 6×6×6 k-mesh): 18 s on 4 vCPUs (AMD EPYC).", "r²SCAN single point (17 atoms, 6×6×6 k-mesh): 41 s on 4 vCPUs (Intel Xeon).", "Together these used 9.0 vCPU-minutes."]}}